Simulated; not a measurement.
{"material": "amorphous Al₂SiO₅", "defect": "In in place of Al", "method": "These results are calculated by density functional theory, in the hybrid HSE06 unless a key names another functional. The film is modelled by 6 periodic cells, with no surface, which were chosen from 8 for a low energy, a wide gap and few dangling bonds. First the learned potential PET-MAD-S 1.6 quenched them from the melt at about 70 K/ps, with springs to keep hot anions from pairing. r²SCAN then aged each by keeping whichever of over 100 local disturbances lowered it, and r²SCAN+rVV10 relaxed it to zero stress. Plain r²SCAN then relaxed its atoms once more. Each site is a random Al atom of a cell. The film only relaxes about the defect, and isn't melted or annealed with it, so an impurity that was there during growth may be bonded otherwise. Our plane-wave PAW DFT code relaxed each charge at fixed volume and spin, first in r²SCAN (500 eV) from distorted starts and from the neighbouring charges' structures, and then in HSE06 (450 eV) from the best of those, at the k-point (¼, ¼, ¼), with Γ too for the band edges. Spin–orbit coupling and zero-point motion are left out. Charged cells have Kumagai and Oba's correction, and vertical levels that of Gake et al., both in our own code, with the film's dielectric constants from perturbation theory in r²SCAN, at Γ in one to three of its cells.", "known_error": "In our tests, mostly on vacancies, H and main-group guests in oxides and nitrides, a site's thermodynamic level in HSE06 moved by 0.05 eV in VASP at the same structures (root mean square), by 0.2 in a cell four times as large, and by 0.2 with 60% more starts, which moved a mean of six sites by 0.1. Most hardly moved, and a few by 1 eV or more. Those starts moved HSE06's vertical levels by 0.4 eV, and formation energies in both HSE06 and r²SCAN by 0.2, apart from two sites in Si₃N₄. Where we compared them, HSE06's gaps of such cells lay from about 1.5 eV under measured ones (SiO₂ and AlN) to about 1 over (Nb₂O₅), so whether a level near an edge is in a real film's gap isn't settled.", "check_against_measurements": "In HSE06, eleven vertical levels in amorphous oxides were 0.9 eV from measured absorption, photoemission and detrapping energies (root mean square), which misses our bar of 0.6, though an absorption also has the attraction that these leave out. The error in a change was 1.2 eV, against 2.1 for predicting none. HSE06's thermodynamic levels in two silicate glasses failed against redox potentials in melts: under 80% of pairs were in order, and changes were worse than predicting none. A melt compensates each charge and these cells don't, and the errors follow the defect's charge, by about 1 eV for each unit.", "warnings": ["Some of these results are doubtful; see the notes after them."], "definitions": "A level is the Fermi level at which two relaxed charges are equal in energy, whatever barrier lies between them. A vertical level keeps the atoms of its first charge, and has no attraction between electron and hole. Each method's edges are its own highest filled and lowest empty levels of the same cell with nothing added. They can be tail states, and they and the film's own traps can lie on the miscoordinated atoms that a fast quench leaves. U is the level at which a charge gains an electron less that at which it loses one. It is given only at sites where every carrier is on or beside the defect, and the spin on the In changes in both steps with no bond between anions made or broken, so its mean needn't be the difference of the mean levels. A carrier counts as spread if under about half of it lies in a sphere of 15 atoms' volume. So small a cell can't hold a shallow, hydrogen-like state. A state with no unpaired electron is spin-restricted. Each method has its own state of each charge, which is the lowest that it found, except that one with a spread carrier has to be 0.7 eV lower to count, and one with a carrier trapped elsewhere 0.5 eV. Charges that weren't tried can be lower, as the film itself can trap further carriers. A bond is any contact within 0.45 Å of the covalent radii's sum that no third atom bridges at over 80°. Formation energies have the Fermi level at the method's own valence edge, and exchange atoms with tetragonal In and fcc Al. They leave out what the glass itself gained, where undoing the defect shows a gain. If the In held all the change, its formal valence would be the charge plus 3.", "charges_tried": ["+1", "0", "−1", "−2"], "sites": 6, "levels": [{"charges": "+1/0", "above_valence_edge_in_hse06_ev": {"mean": 0.64, "standard_deviation": 0.35, "sites": 6}, "below_conduction_edge_in_hse06_ev": {"mean": 5.1, "standard_deviation": 0.34, "sites": 6}, "above_valence_edge_by_site_in_hse06_ev": [0.82, 1.2, 0.37, 0.71, 0.51, 0.24], "above_valence_edge_where_all_carriers_are_on_or_beside_the_defect_in_hse06_ev": {"mean": 0.54, "standard_deviation": 0.24, "sites": 2}, "above_valence_edge_in_r2scan_ev": {"mean": -0.08, "standard_deviation": 0.32, "sites": 6}, "notes_on_hse06": ["At 4 of the 6 sites a carrier lies mainly on the film's atoms beyond the defect's first neighbours at charge +1, in a trap that the film has anyway or that the defect made.", "At 2 of the 6 sites the spin changes on the atoms beside the In, and hardly on the In itself."]}, {"charges": "0/−1", "above_valence_edge_in_hse06_ev": {"mean": 4.64, "standard_deviation": 0.67, "sites": 6}, "below_conduction_edge_in_hse06_ev": {"mean": 1.1, "standard_deviation": 0.73, "sites": 6}, "above_valence_edge_by_site_in_hse06_ev": [3.92, 5.1, 3.93, 4.66, 5.65, 4.59], "above_valence_edge_in_r2scan_ev": {"mean": 3.71, "standard_deviation": 0.66, "sites": 6}}, {"charges": "−1/−2", "above_valence_edge_in_hse06_ev": {"mean": 4.13, "standard_deviation": 0.5, "sites": 6}, "below_conduction_edge_in_hse06_ev": {"mean": 1.61, "standard_deviation": 0.51, "sites": 6}, "above_valence_edge_by_site_in_hse06_ev": [4.11, 4.33, 3.55, 4.9, 4.27, 3.62], "above_valence_edge_in_r2scan_ev": {"mean": 3.31, "standard_deviation": 0.48, "sites": 6}}, {"charges": "0/−2", "above_valence_edge_in_hse06_ev": {"mean": 4.39, "standard_deviation": 0.49, "sites": 6}, "below_conduction_edge_in_hse06_ev": {"mean": 1.35, "standard_deviation": 0.54, "sites": 6}, "above_valence_edge_by_site_in_hse06_ev": [4.02, 4.72, 3.74, 4.78, 4.96, 4.1], "above_valence_edge_in_r2scan_ev": {"mean": 3.51, "standard_deviation": 0.48, "sites": 6}}], "vertical_levels": [{"from_charge": "+1", "to_charge": "0", "above_valence_edge_in_hse06_ev": {"mean": 2.5, "standard_deviation": 0.36, "sites": 2}, "below_conduction_edge_in_hse06_ev": {"mean": 3.33, "standard_deviation": 0.26, "sites": 2}, "above_valence_edge_by_site_in_hse06_ev": [null, null, 2.75, 2.24, null, null], "notes_on_hse06": ["At 4 of the 6 sites there is no value, as a carrier lay away from the defect, the orbital nearest the gap wasn't the defect's, the changed state wasn't found on it, or a calculation failed. The mean leaves such sites out."]}, {"from_charge": "0", "to_charge": "+1", "above_valence_edge_in_hse06_ev": {"mean": -0.43, "sites": 1}, "below_conduction_edge_in_hse06_ev": {"mean": 6.19, "sites": 1}, "above_valence_edge_by_site_in_hse06_ev": [null, null, null, -0.43, null, null], "notes_on_hse06": ["At 5 of the 6 sites there is no value, as a carrier lay away from the defect, the orbital nearest the gap wasn't the defect's, the changed state wasn't found on it, or a calculation failed. The mean leaves such sites out.", "At 1 of the 6 sites it lies within the valence band."]}, {"from_charge": "0", "to_charge": "−1", "above_valence_edge_in_hse06_ev": {"mean": 5.92, "standard_deviation": 0.41, "sites": 3}, "below_conduction_edge_in_hse06_ev": {"mean": -0.22, "standard_deviation": 0.46, "sites": 3}, "above_valence_edge_by_site_in_hse06_ev": [5.46, null, null, 6.25, null, 6.05], "notes_on_hse06": ["At 3 of the 6 sites there is no value, as a carrier lay away from the defect, the orbital nearest the gap wasn't the defect's, the changed state wasn't found on it, or a calculation failed. The mean leaves such sites out.", "At 2 of the 6 sites it lies within the conduction band."]}, {"from_charge": "−1", "to_charge": "0", "above_valence_edge_in_hse06_ev": {"mean": 2.47, "standard_deviation": 0.58, "sites": 6}, "below_conduction_edge_in_hse06_ev": {"mean": 3.27, "standard_deviation": 0.67, "sites": 6}, "above_valence_edge_by_site_in_hse06_ev": [2.18, 2.44, 1.49, 2.89, 3.12, 2.69]}, {"from_charge": "−1", "to_charge": "−2", "above_valence_edge_in_hse06_ev": {"mean": 5.95, "standard_deviation": 0.36, "sites": 6}, "below_conduction_edge_in_hse06_ev": {"mean": -0.21, "standard_deviation": 0.44, "sites": 6}, "above_valence_edge_by_site_in_hse06_ev": [5.66, 5.86, 5.48, 6.25, 6.45, 6.01], "notes_on_hse06": ["At 4 of the 6 sites it lies within the conduction band."]}, {"from_charge": "−2", "to_charge": "−1", "above_valence_edge_in_hse06_ev": {"mean": 2.36, "standard_deviation": 0.56, "sites": 6}, "below_conduction_edge_in_hse06_ev": {"mean": 3.38, "standard_deviation": 0.6, "sites": 6}, "above_valence_edge_by_site_in_hse06_ev": [2.59, 2.66, 1.46, 3.08, 2.36, 2.02]}], "u_by_charge_in_hse06_ev": {"−1": {"mean": -0.51, "standard_deviation": 0.65, "sites": 6}}, "states_in_hse06": [{"charge": "+1", "sites_by_where_its_carriers_lie": {"some trapped elsewhere in the film": 4, "on or beside the defect": 2}, "sites_where_it_is_the_lowest_of_the_charges_tried_somewhere_in_the_gap": 6, "sites_by_unpaired_electrons": {"1": 6}, "sites_by_element_with_most_spin": {"O": 6}, "the_guests_spin_and_bonds_are_of": "the 2 of these sites with no carrier elsewhere", "spin_on_the_added_In_where_the_state_has_unpaired_electrons": {"mean": 0.0, "standard_deviation": 0.0, "sites": 2}, "bonds_of_the_added_In": {"O": {"mean_number": 4.5, "mean_length_angstrom": 2.06}}, "formation_energy_in_r2scan_ev": {"mean": 4.24, "standard_deviation": 0.28, "sites": 6}}, {"charge": "0", "sites_where_it_is_the_lowest_of_the_charges_tried_somewhere_in_the_gap": 6, "sites_by_unpaired_electrons": {"0": 6}, "bonds_of_the_added_In": {"O": {"mean_number": 5.0, "mean_length_angstrom": 2.12}}, "formation_energy_in_r2scan_ev": {"mean": 4.16, "standard_deviation": 0.4, "sites": 6}}, {"charge": "−1", "sites_by_where_its_carriers_lie": {"on or beside the defect": 6}, "sites_where_it_is_the_lowest_of_the_charges_tried_somewhere_in_the_gap": 2, "sites_by_unpaired_electrons": {"1": 6}, "sites_by_element_with_most_spin": {"In": 6}, "spin_on_the_added_In_where_the_state_has_unpaired_electrons": {"mean": 0.53, "standard_deviation": 0.07, "sites": 6}, "bonds_of_the_added_In": {"O": {"mean_number": 4.2, "mean_length_angstrom": 2.24}}, "formation_energy_in_r2scan_ev": {"mean": 7.87, "standard_deviation": 0.71, "sites": 6}}, {"charge": "−2", "sites_by_where_its_carriers_lie": {"on or beside the defect": 6}, "sites_where_it_is_the_lowest_of_the_charges_tried_somewhere_in_the_gap": 6, "sites_by_unpaired_electrons": {"0": 6}, "bonds_of_the_added_In": {"O": {"mean_number": 2.5, "mean_length_angstrom": 2.31}, "Al": {"mean_number": 0.7, "mean_length_angstrom": 2.89}}, "formation_energy_in_r2scan_ev": {"mean": 11.17, "standard_deviation": 1.12, "sites": 6}}], "film": {"cells": 6, "atoms_in_a_cell": {"Al": 28, "O": 70, "Si": 14}, "atoms_of_all_its_cells_by_number_of_bonds_in_r2scan": {"Al": {"4": 94, "5": 68, "6": 6}, "O": {"2": 172, "3": 244, "4": 4}, "Si": {"4": 80, "5": 4}}, "density_in_r2scan_rvv10_g_per_cm3": 2.79, "static_dielectric_constant_in_r2scan": 6.5, "electronic_dielectric_constant_in_r2scan": 2.54, "gap_in_hse06_ev": 5.74, "gap_in_r2scan_ev": 4.6, "cells_found_to_trap_one_hole_stably_with_nothing_added_in_hse06": "6 of 6", "level_of_that_hole_above_valence_edge_in_hse06_ev": {"mean": 0.53, "standard_deviation": 0.25, "sites": 6}, "cells_found_to_trap_one_electron_stably_with_nothing_added_in_hse06": "3 of 6"}, "notes_on_the_results": {"warnings": ["HSE06 often shares a hole between two O in silica, as at five of our six sites of Al there, where spin resonance finds it on one."]}, "run_times": ["a batch of r²SCAN relaxations in our DFT code, 119 runs (112 atoms): 14 to 742 s each on 16 vCPUs (AMD EPYC, Intel Xeon).", "a batch of r²SCAN single points in our DFT code, 6 runs (112 atoms): 9 to 12 s each on 16 vCPUs (AMD EPYC).", "a batch of HSE06 relaxations in our DFT code, 37 runs (112 atoms): 57 to 1,374 s each on 16 vCPUs (AMD EPYC).", "a batch of HSE06 single points in our DFT code, 12 runs (112 atoms): 20 to 4,546 s each on 16 vCPUs (AMD EPYC)."]}